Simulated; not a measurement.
{"formula": "ZrV2O7", "space_group": "Pa-3", "property": "Seebeck coefficient against doping and temperature", "of": {"carriers": "holes"}, "method": {"name": "Boltzmann equation at a constant relaxation time, on r²SCAN's bands with spin–orbit coupling", "program": "The DFT code and BoltzTraP2 26.3.1", "known_error": "In our only tests with gaps over 1 eV in r²SCAN, on three oxides and TiCoSb, whose gaps reach 2.2 eV, it fell short of all 14 measured coefficients, typically by a third. Our checks add no k-points between the lines that a note describes, so a value can occasionally be off by several times what they show, above all where many bands cross near an edge, as in a supercell."}, "notes": ["Each mass is that of one parabolic band with as many holes and the same conductivity or Seebeck coefficient.", "While one sign of carrier conducts, the coefficient depends on how the relaxation time changes with energy, and not on its length. The second set of values has scattering in proportion to the density of states, which in doped crystals missed measurements by more, nearly always falling short, and sometimes had the wrong sign.", "Doping only moves the Fermi level in the static crystal's bands, which is crude at 10²¹ per cm³. Phonon drag and polarons are left out, and whether the crystal can be so doped or so heated isn't calculated.", "The remaining notes are on the crystal's structure and ground state.", "In our tests on thirteen oxides of pentavalent V, the gap in r²SCAN was from 13% narrower than the measured one to 30% wider, and more often wider."], "caution": "Some of these results are doubtful; see the notes after them.", "structure": {"cell": {"a": 8.914}, "sites": [["Zr", "4a", 0, 0, 0], ["V", "8c", 0.3858, 0.3858, 0.3858], ["O", "4b", 0.5, 0.5, 0.5], ["O", "24d", 0.0636, 0.7051, 0.4082]], "relaxed_in": "r²SCAN", "starting_structure": "a calculated one from the Materials Project"}, "values": {"net_doping_per_cm3": [1e+18, 1e+19, 1e+20, 1e+21], "seebeck_coefficient_microvolt_per_K": {"300 K": [787, 589, 390, 190], "600 K": [816, 618, 419, 217], "900 K": [843, 645, 446, 247]}, "seebeck_coefficient_with_scattering_by_density_of_states_microvolt_per_K": {"300 K": [792, 594, 396, 200], "600 K": [821, 622, 423, 221], "900 K": [841, 643, 444, 243]}, "conductivity_over_relaxation_time_1e18_per_ohm_m_s": {"300 K": [0.0043, 0.043, 0.43, 4.1], "600 K": [0.0034, 0.034, 0.34, null], "900 K": [null, null, null, null]}, "fermi_level_below_the_valence_band_top_eV": {"300 K": [-0.19, -0.13, -0.07, 0.0], "600 K": [-0.41, -0.29, -0.17, -0.04], "900 K": [-0.65, -0.47, -0.29, -0.1]}, "conductivity_mass_in_electron_masses": {"300 K": [6.6, 6.6, 6.6, 6.8], "600 K": [8.4, 8.4, 8.4, null], "900 K": [null, null, null, null]}, "seebeck_mass_in_electron_masses": {"300 K": [9.7, 9.7, 9.6, 8.8], "600 K": [6.1, 6.1, 6.0, 5.5], "900 K": [5.0, 5.0, 5.0, 4.7]}, "highest_power_factor_over_relaxation_time_1e10_W_per_m_K2_s": {"300 K": 15, "600 K": null, "900 K": null}, "doping_at_that_power_factor_per_cm3": {"300 K": 1e+21, "600 K": null, "900 K": null}, "seebeck_coefficient_at_that_power_factor_microvolt_per_K": {"300 K": 190, "600 K": null, "900 K": null}, "gap_of_these_bands_eV": 2.98}, "ground_state": {"method": "r²SCAN", "program": "dft", "energy_above_hull_meV_per_atom": 0, "magnetic_order": "none"}, "notes_on_the_results": {"notes": ["The holes are so heavy that they may hop rather than move in bands, which the calculation assumes.", "The bands have a gap of 2.98 eV, against a gap of 2.98 eV without spin–orbit coupling.", "Within 0.3 eV of their top, the valence bands have maxima at a point near k = (0.27, 0, 0) (one valley), at X (one valley, 0.02 eV lower), at Γ (one valley, 0.04 eV lower), at M (3 valleys, 0.14 eV lower) and further off at other points. Here k is in the reciprocal axes of the conventional cell. Valleys with a barrier of under 15 meV between them count as one. Where two bands cross, the interpolation can make the crossing look like a valley.", "The sums count the calculated bands' states within 1.2 eV of the band edges, with BoltzTraP2's limit on the Fermi function's argument (fd._FD_XMAX) set to 60. For the second set, our script finds the mean squared velocity at each energy in bins of 0.005 meV, on up to eight randomly shifted k-meshes.", "BoltzTraP2 interpolated the bands from 99 k-points that symmetry leaves distinct, and misses further points near the edges by about 1 meV. The crystal's lattice planes lie up to 8.9 Å apart, so each k-point near a band edge was put on a line of 12 across the zone, at right angles to those planes. As a check, the sums were repeated with lines of half as many, with other random shifts. That changes the given tables of Seebeck coefficients and conductivities by 5% or less, with a coefficient's size taken as at least 86 μV/K and at most 500. Any that it changes by over 5%, or doesn't give, is null, as is an axis's coefficient wherever its conductivity is. So is any mass or power factor that rests on one, or itself changes by over 10%, or whose best doping isn't settled.", "The highest power factor is sought among the dopings of 10¹⁷ to 10²¹ per cm³ that give the coefficient the carriers' own sign, and leave the Fermi level within 0.5 eV of the gap. At 300 K it is still rising at one of those limits."]}, "run_times": {"this_property": ["r²SCAN+SOC single point with band energies, 3 runs (40 atoms, 3×3×3 k-mesh): from 29 s (bands at 8 k-points) to 7.0 min (bands at 80 k-points) on 16 vCPUs, summing to 8.8 min.", "BoltzTraP2, band interpolation and Boltzmann transport, 2 runs (40 atoms, 36 bands): 14 s (35 irreducible k-points) and 15 s (99 irreducible k-points) on 4 vCPUs (AMD EPYC).", "BoltzTraP2, band interpolation and search for valleys (40 atoms, 36 bands, 25 irreducible k-points): 2 s on 4 vCPUs (Intel Xeon).", "Together these used 2.4 vCPU-hours."]}}